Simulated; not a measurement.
{"formula": "GeAs2Te4", "space_group": "R-3m", "property": "vacancy", "of": {"defect": "Te vacancy", "site": ["Te", "6c", 0, 0, 0.1295], "charge": 0}, "method": {"name": "r²SCAN+rVV10 supercell, relaxed in a fixed cell", "program": "dft", "known_error": "In 25 pure metals the vacancy's energy was 0.3 eV from the measured one on average and up to 1.1 eV off, and five vacancies other than O's in compounds with a gap were 0.2 to 1.1 eV too low; no alloy or metallic compound was checked, and of magnetic compounds only two oxides, whose O vacancies were 0.3 and 0.9 eV too high."}, "notes": ["It is in a supercell of 63 atoms that repeats every 12.3 Å.", "Only the neutral defect was calculated, though in a crystal with a gap a charged one may cost less.", "An element's sites are numbered in the order in which the structure lists them.", "The values leave out spin–orbit coupling.", "The remaining notes are on the crystal's structure and ground state.", "The ground state's two gaps alone don't show whether spin–orbit coupling has inverted the bands.", "With spin–orbit coupling a gap in r²SCAN+rVV10 is usually too narrow, unless the bands are inverted, so it needn't be nearer the real one than the gap without."], "caution": "Some of these results are doubtful; see the notes after them.", "structure": {"cell": {"a": 4.094, "c": 39.769}, "sites": [["Ge", "3a", 0, 0, 0], ["As", "6c", 0, 0, 0.4237], ["Te", "6c", 0, 0, 0.1295], ["Te", "6c", 0, 0, 0.2896]], "relaxed_in": "r²SCAN+rVV10", "starting_structure": "a calculated one from the Materials Project"}, "values": {"formation_energy_with_its_atom_put_in_its_element_eV": 1.18, "element_as": "trigonal Te (space group P3_121)", "change_of_net_moment_muB": 0.0}, "ground_state": {"method": "r²SCAN+rVV10", "program": "dft", "energy_above_hull_meV_per_atom": 22, "magnetic_order": "none"}, "notes_on_the_results": {"notes": ["Of the sites that DFT relaxed, the cheapest is Te1. With no atom moved, it would take 1.66 eV in a run without spin, and perhaps far less with spin.", "Relaxing moves the nearest atoms: 3 As by between 0.33 Å inwards and 0.27 Å outwards.", "The crystal's gap in r²SCAN+rVV10 is 0.25 eV, and the vacancy leaves no level deep in it, and no free electrons or holes.", "The vacancy is set against the supercell relaxed without it, which lies 0.18 eV under the undistorted crystal. One Te lies 9.3 Å away, about as far as the supercell reaches, yet its bond to one Ge, which is 8.8 Å from the defect, goes from 3.05 to 3.20 Å. So the distortion may be that of the defect and its copies together, and a lone one's may differ. A learned potential (PET-OMat) gave DFT its first guesses, and found no other low minimum by pushing the atoms around this vacancy. From the undistorted crystal, DFT reached the same energy. A further starting structure for DFT, on one of the sites, had a new bond between two of the vacancy's As neighbours. That gave no clearly lower form. Also relaxed: Te1 from a starting structure with bonded As atoms, 0.03 eV higher (its largest move is As's 0.94 Å and its shortest new contact is As–As at 2.61 Å); Te2 from a pushed guess, 0.21 eV higher (its largest move is As's 1.03 Å and its shortest new contact is As–As at 2.59 Å); Te2 from its first guess, 0.40 eV higher (its largest move is As's 1.24 Å and its shortest new contact is As–As at 3.08 Å); Te2 from the undistorted crystal, 0.42 eV higher.", "The crystal lies above a mixture that has elemental Te, so Te's chemical potential in it may be above the element's, which would raise the energy by as much.", "The remaining notes are on the crystal's structure and ground state.", "In r²SCAN+rVV10, a gap as narrow as this crystal's is often half the real one, or less."]}, "run_times": {"this_property": ["The learned potential PET-OMat, relaxations of a supercell with a vacancy (62 atoms, 2 defect positions): 50 s on 16 vCPUs (AMD EPYC).", "r²SCAN+rVV10 relaxation in a fixed cell, 7 runs (9 k-points): from 99 s (62 atoms, 9 steps) to 3.8 min (62 atoms, 18 steps) on 16 vCPUs (AMD EPYC), summing to 18 min.", "r²SCAN+rVV10 single point, 17 runs: from 35 s (62 atoms, 9 k-points) to 2.5 min (62 atoms, 3×3×3 k-mesh) on 16 vCPUs, summing to 26 min.", "r²SCAN+rVV10 single point, 2 runs (7 atoms): 9 s (81 k-points) and 15 s (243 k-points) on 4 vCPUs (AMD EPYC).", "Together these used 12 vCPU-hours.", "Its runs, timed or not, include those on the perfect crystal, but not any shared ones behind its element's energy."]}}